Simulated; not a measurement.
{"fragment": "SiH2N(CH3)2", "formula": "SiC2H8N", "face": "NbSi₂(10-12)", "about": "Part of a network of reactions for the thermal atomic layer deposition of NbSi2 on itself. The slab was cut from the crystal at rev-vdW-DF2's lattice (a = 4.810, c = 6.607 Å), and is 7.6 Å thick, with its lowest 52% of atoms held and Si outermost. In rev-vdW-DF2 it had the lowest surface energy, by only 1 to 3%, of 24 endings of 6 low-index faces that aren't polar, each in its smallest cell, at chemical potentials midway between those of the film's equilibria with its two neighbouring solids. In rev-vdW-DF2's tests of this slab with Cl, CO and an adatom, a finer k-mesh than the energies' moved an energy of adsorption by up to 0.006 eV (0.5%), a wider cell (where the site was the same) by 0.01 eV (1.0%), and more held layers by 0.03 eV (2.5%), where the percentages are of those energies' mean size.", "method": "Plane-wave PAW DFT. rev-vdW-DF2 made the structures and vibrations, from starts that learned potentials proposed, and r²SCAN+rVV10, optB88-vdW and RPBE are single points on those structures. optB88-vdW is close kin to rev-vdW-DF2, so their agreement shows little, and RPBE has no dispersion, so it binds large fragments too weakly. A star marks what is adsorbed. Each fragment is alone in its cell on a clean face, where a film that grows is crowded and rough. Energies are electronic, with no zero-point energy unless they say so. The slab is Nb27Si60, with its lowest 45 atoms held, in a cell of 1.53 nm² by 25 Å, with a dipole correction. Its k-mesh is 2×2 shifted for structures and 3×3 shifted for energies, which are extrapolated from a Gaussian smearing of 0.2 eV. Each energy had a search for lower electronic states. rev-vdW-DF2's also tested for a magnet, and the other methods have spin only where it found one. Free molecules and solids were relaxed in rev-vdW-DF2 too, in cells and meshes of their own, and each method has one cutoff for them and the slab. Atoms count as bonded within 1.22 times the sum of their covalent radii plus 0.1 Å, and hollows of different stacking aren't told apart. Wavenumbers are with the slab held still, so by the reduced mass the stretch of a bond to one of its atoms is too low, by up to about half where that atom is much the lighter.", "search": "The learned potential PET-MAD relaxed 112 starts, which were made by docking it at random sites. It then tried 64 changes to the lowest. Another learned potential relaxed 144 more starts. DFT relaxed 5 of the proposed structures.", "known_errors": ["Against 9 binding energies of H, O and small molecules on Ru, Rh and Ir, derived from measurements, the mean absolute error was 0.33 eV (29% of the mean size) in rev-vdW-DF2, 0.49 (43%) in r²SCAN+rVV10, 0.33 (29%) in optB88-vdW and 0.29 (25%) in RPBE. In rev-vdW-DF2, all of them were too strong. RPBE's error is mostly that of NH₃ and two alkanes, which it binds too weakly or not at all. In rev-vdW-DF2, 7 differences between them of over 0.2 eV (0.61 on average) were 25% off, and 100% had the right sign. So rev-vdW-DF2 missed our pass mark (0.2 eV and 25%, with differences under 50% off and 85% right in sign). Trends between faces are barely tested. No measured case had a halogen, a precursor or a large ligand, or was on Mo or a compound.", "A random 75 early fragments were searched again, about three times as hard and from another seed. In rev-vdW-DF2 that found a state over 0.1 eV lower (3% of a mean formation energy) in 6 of them, by at most 0.8 eV. The larger ones among them had had about 50 to 65 starts on PET-MAD, where later ones have 112."], "first_starts_that_became_something_else_on_PET-MAD": {"SiHN(CH3)2* + H*": 3}, "formation_energy_eV": {"reaction": "2 CH4(g) + NH3(g) + SiH4(g) → SiH2N(CH3)2* + 3.5 H2(g)", "rev-vdW-DF2": -0.09, "r²SCAN+rVV10": 0.03, "optB88-vdW": -0.07, "RPBE": 1.41, "range": "1.50 eV, 375% of their mean size (0.12 eV without RPBE)", "signs": "differ, but only by RPBE's"}, "in_rev-vdW-DF2": {"bonded": "N to 1 Si; Si to 1 Nb and 1 Si", "bonds_to_the_slab_Å": {"N5–Si(s)": [1.92], "Si10–Si(s)": [2.64], "Si10–Nb(s)": [2.65]}, "own_bonds_Å": {"C1–N5": 1.48, "N5–C6": 1.49, "N5–Si10": 1.94, "Si10–H11": 1.5, "Si10–H12": 1.5}, "bader_charge_e": -0.43, "bader_charges_e": {"C1": 0.29, "N5": -1.51, "C6": 0.28, "Si10": 1.64}, "work_function_eV": {"clean": 4.98, "with_it": 4.39}, "d_band_centre_of_the_bonded_atoms_when_clean_eV": 0.64, "largest_move_of_a_slab_atom_Å": 0.18, "poses_and_their_eV_above_it_on_the_structures_mesh": [["N to 1 Si; Si to 1 Nb and 1 Si", 0.0], ["N to 1 Si; Si to 2 Nb and 1 Si; H to 1 Nb", 0.03], ["N to 1 Si; Si to 2 Nb and 1 Si; H to 1 Nb", 0.09], ["N to 1 Si; Si to 1 Nb and 2 Si; H to 1 Nb", 0.3]], "structure_Å": "C1 0.00 0.00 2.55; H2 -0.08 0.25 3.62; H3 0.24 -1.07 2.44; H4 0.80 0.59 2.09; N5 -1.29 0.29 1.88; C6 -2.38 -0.51 2.50; H7 -2.46 -0.25 3.57; H8 -3.34 -0.29 2.00; H9 -2.16 -1.58 2.40; Si10 -1.80 2.15 1.68; H11 -2.62 2.34 2.93; H12 -0.46 2.78 1.97; Si(s) -1.37 0.19 -0.03; Nb(s) -2.90 2.22 -0.72"}, "run_times": ["a search for a fragment's poses with the learned potential PET-MAD (99 atoms): 512 s on 16 vCPUs (AMD EPYC).", "relaxations with a learned potential, and not DFT (99 atoms): 24 s on one shared H100.", "rev-vdW-DF2 relaxation of a slab, 6 runs (87 to 99 atoms): 33 to 622 s each on 16 vCPUs (AMD EPYC, Intel Xeon).", "rev-vdW-DF2 single point on a slab, with a search for lower electronic states, 4 runs (87 to 99 atoms): 16 to 215 s each on 16 vCPUs (AMD EPYC).", "r²SCAN+rVV10 single point on a slab, with a search for lower electronic states, 2 runs (87 to 99 atoms): 89 to 134 s each on 16 vCPUs (AMD EPYC).", "optB88-vdW single point on a slab, with a search for lower electronic states, 2 runs (87 to 99 atoms): 48 to 205 s each on 16 vCPUs (AMD EPYC, Intel Xeon).", "RPBE single point on a slab, with a search for lower electronic states, 2 runs (87 to 99 atoms): 24 to 35 s each on 16 vCPUs (AMD EPYC).", "rev-vdW-DF2 force constants of an adsorbate by finite differences in the DFT code, 2 runs (99 atoms): 474 to 1,182 s each on 16 vCPUs (AMD EPYC, Intel Xeon)."]}